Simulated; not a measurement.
{"formula": "RuPdPt6", "space_group": "P4/mmm", "property": "band gap", "method": {"name": "HSE06, without phonons or spin–orbit coupling", "program": "dft", "known_error": "In our tests HSE06 closed several narrow gaps, of up to 0.3 eV, and an optical one of 0.75 eV. A zero can also be false where the real crystal has a lower symmetry."}, "notes": ["The remaining notes are on the crystal's structure and ground state.", "The magnetic orders were compared without spin–orbit coupling, which is strong on Ru, and can change which is lowest.", "r²SCAN can give a metal moments that are too large, or that the real one lacks, and can choose the wrong order."], "structure": {"cell": {"a": 3.925, "c": 7.835}, "sites": [["Ru", "1a", 0, 0, 0], ["Pd", "1b", 0, 0, 0.5], ["Pt", "1c", 0.5, 0.5, 0], ["Pt", "1d", 0.5, 0.5, 0.5], ["Pt", "4i", 0, 0.5, 0.2456]], "relaxed_in": "r²SCAN", "starting_structure": "a calculated one from the Alexandria database"}, "values": {"band_gap_eV": 0.0}, "ground_state": {"method": "r²SCAN", "program": "dft", "energy_above_hull_meV_per_atom": 7, "band_gap_eV": 0.0, "band_gap_with_spin_orbit_eV": 0.0, "magnetic_order": "antiferromagnetic"}, "run_times": {"this_property": ["HSE06 single point with band energies (16 atoms, 72 k-points, bands at 12 k-points, spin-polarised): 4.7 min on 16 vCPUs (AMD EPYC).", "HSE06 single point (16 atoms, 72 k-points, spin-polarised): 7.3 min on 16 vCPUs (AMD EPYC).", "Together these used 3.2 vCPU-hours."]}}